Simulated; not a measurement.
{"formula": "Ba2PuO3N", "space_group": "Immm", "property": "orbital make-up of the electronic states", "method": {"name": "r²SCAN, with Löwdin's projections of the states", "program": "our DFT code", "known_error": "In our tests on 61 crystals, our DFT code and VASP agreed within 0.05 eV on a centre and 1 point on a share nine times in ten, but another choice of orbitals often changes a share by 10 to 60% of itself, and typically moves a centre by 0.1 eV, or by 0.3 for an early metal's d and 0.7 for a metal's p."}, "notes": ["Our DFT code projects the states on free atoms' orbitals, made orthogonal by Löwdin's method, and our own script averages over energy, so counts and shares are approximate.", "A shell's centre is the mean energy of the middle 80% of its filled states, over all its element's atoms, and its marks are the means around their 10% and 90% points. Its count includes its share of the bonds, so a formally empty shell has one too.", "What a shell has below the lowest energy that is counted, as in the 2s bands of N, O and F, is left out, so its count can be short.", "Energies are from the valence-band top, and states are counted down to −12 eV, or −17 for Ba 5p. A shell may have gaps between its marks, so its centre is a mean and needn't be a level. Weight in a distant band can pull a mark far out, and the centre too.", "In reality the 5f states of Pu are much changed by spin–orbit coupling and by correlation, which are left out, so their figures are only a rough guide.", "The shares of the highest filled and the lowest empty state are means over any states that are degenerate with them. Those within 0.3 eV can differ, since a flatter band nearby can outweigh that state.", "The rest of the states lies in shells that aren't named, such as most elements' outer s, or in no orbital, as between the atoms. Most metals' empty p shells aren't projected on, so their neighbours' counts and shares take in part of that weight.", "The empty d shell of Ba is projected on for the shares, and not for the counts.", "The d shells of Ba and Pu are wide enough to take in part of the neighbours' states, so their weight in the filled states can be too high.", "These states are calculated without spin–orbit coupling, which would split Ba 5p.", "The remaining notes are on the crystal's structure and ground state.", "A partly filled 5f shell has several states in r²SCAN, and a calculation can end in one that is up to 0.1 eV per atom above the lowest, with another gap and another ranking of the magnetic orders.", "r²SCAN puts the filled 5f levels of plutonium too high and the empty ones too low, so the real gap may be much wider than r²SCAN's, as it was by 1.5 to 2 eV in our tests of three dioxides.", "r²SCAN can choose the wrong magnetic order, or give one to a crystal that really has none."], "caution": "The crystal's structure or ground state is in some doubt; see the notes after the results.", "values": {"filled_shells": {"Ba 5p": {"electrons_per_atom": 5.9, "centre_eV": -12.39, "lower_mark_eV": -12.7, "upper_mark_eV": -11.5}, "Pu 6d": {"electrons_per_atom": 1.6, "centre_eV": -3.58, "lower_mark_eV": -5.0, "upper_mark_eV": -2.4}, "Pu 5f": {"electrons_per_atom": 4.9, "centre_eV": -1.3, "lower_mark_eV": -3.2, "upper_mark_eV": -0.1}, "O 2p": {"electrons_per_atom": 5.0, "centre_eV": -2.84, "lower_mark_eV": -4.0, "upper_mark_eV": -1.6}, "N 2p": {"electrons_per_atom": 3.8, "centre_eV": -2.31, "lower_mark_eV": -3.8, "upper_mark_eV": -1.2}}, "shares_within_0.3_eV_of_the_valence_band_top_percent": {"Pu 5f": 74, "O 2p": 14, "N 2p": 5, "Ba 5d": 3, "Pu 6d": 1, "the rest": 2}, "shares_within_0.3_eV_of_the_conduction_band_bottom_percent": {"Pu 5f": 84, "N 2p": 5, "O 2p": 4, "Ba 5d": 4, "Pu 6d": 1, "the rest": 1}, "shares_of_the_highest_filled_state_percent": {"Pu 5f": 66, "O 2p": 18, "N 2p": 8, "Ba 5d": 3, "Pu 6d": 2, "the rest": 3}, "shares_of_the_lowest_empty_state_percent": {"Pu 5f": 83, "Ba 5d": 7, "N 2p": 4, "O 2p": 4, "Pu 6d": 2, "the rest": 1}}, "structure": {"cell": {"a": 4.193, "b": 4.424, "c": 13.649}, "sites": [["Ba", "4i", 0, 0, 0.3523], ["Pu", "2a", 0, 0, 0], ["O", "2d", 0.5, 0, 0.5], ["O", "4i", 0, 0, 0.1614], ["N", "2b", 0, 0.5, 0.5]], "relaxed_in": "r²SCAN", "starting_structure": "a calculated one from the Alexandria database"}, "ground_state": {"method": "r²SCAN", "program": "our DFT code", "energy_above_hull_meV_per_atom": 12, "magnetic_order": "antiferromagnetic"}, "notes_on_the_results": {"notes": ["The highest energy at which Ba 5p holds most of the states is −11.72 eV, with no empty range between that and the next filled states.", "The remaining notes are on the crystal's structure and ground state.", "The ground state's moments on plutonium are the spins alone, without the orbital moments that spin–orbit coupling brings. The real moments on plutonium, and their order, may be quite different, or they may vanish."]}, "run_times": {"this_property": ["Our DFT code, r²SCAN single point with density of states, 2 runs (14 atoms, 180 k-points, 900-point k-mesh for the density of states, spin-polarised): 7.7 min each on 16 vCPUs (Intel Xeon).", "Of these, the runs added for the analysis of the shells (methods run: r²SCAN) used 2.0 vCPU-hours.", "Of these, the runs added for the analysis of the band edges (methods run: r²SCAN) used 2.0 vCPU-hours.", "A calculation may also rest on runs that weren't added for it."]}}